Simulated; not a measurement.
{"formula": "CuMnScSe3", "space_group": "P2_1/m", "property": "magnetic ground state among collinear orders", "method": {"name": "r²SCAN", "program": "dft", "known_error": "On insulators without a U in our tests, it told rightly whether a magnet has a net moment or is an antiferromagnet in 124 of 135, missed measured ordered moments by 0.4 μB on average, and gave an order to 9 of 22 that really have none. Its competing phases and elements may have used any of our builds. Put on one zero, their energies agreed within 0.13 meV per atom in nine of ten, but about one magnetic run in fifty ended in another state."}, "notes": ["The moments are spins alone, and a site's is that within a sphere whose radius is about 0.4 of its atom's shortest bond.", "A label such as Se1 counts that element's sites, in the structure's order."], "caution": "Some of these results are doubtful; see the notes after them.", "values": {"magnetic_order": "antiferromagnetic", "kind_of_order_is_decided_in_this_method": true, "net_moment_μB_per_formula_unit": 0.0, "site_moments_μB": {"Cu": [0.04, -0.04], "Mn": [4.46, -4.46], "Se1": [0.03, -0.03], "Se3": [0.04, -0.04]}, "list_of_orders": [{"order": "the ground state's order (spins opposed in none of the Mn–Mn pairs at 3.74 Å, all at 5.58 Å, none at 5.65 Å and none at 5.70 Å)", "energy_meV_per_magnetic_atom": -7.2}, {"order": "spins opposed in none of the Mn–Mn pairs at 3.74 Å, none at 5.58 Å, none at 5.65 Å and all at 5.70 Å", "energy_meV_per_magnetic_atom": -7.0}, {"order": "spins opposed in none of the Mn–Mn pairs at 3.74 Å, none at 5.58 Å, all at 5.65 Å and all at 5.70 Å", "energy_meV_per_magnetic_atom": -6.6}, {"order": "spins opposed in none of the Mn–Mn pairs at 3.74 Å, all at 5.58 Å, all at 5.65 Å and all at 5.70 Å", "energy_meV_per_magnetic_atom": -6.3}, {"order": "spins opposed in all of the Mn–Mn pairs at 3.74 Å, half at 5.58 Å, half at 5.65 Å and half at 5.70 Å", "energy_meV_per_magnetic_atom": -2.2}, {"order": "parallel spins", "energy_meV_per_magnetic_atom": 0}]}, "structure": {"cell": {"a": 7.372, "b": 3.735, "c": 8.959, "beta": 101.43}, "sites": [["Cu", "2e", 0.0841, 0.25, 0.0794], ["Mn", "2e", 0.2035, 0.25, 0.7816], ["Sc", "2e", 0.6759, 0.25, 0.6745], ["Se", "2e", 0.069, 0.25, 0.3441], ["Se", "2e", 0.5955, 0.25, 0.3538], ["Se", "2e", 0.7269, 0.25, 0.9834]], "relaxed_in": "r²SCAN", "starting_structure": "a calculated one from the Open Quantum Materials Database"}, "ground_state": {"method": "r²SCAN", "program": "dft", "energy_above_hull_meV_per_atom": 81}, "notes_on_the_results": {"notes": ["By their coarse meshes of k-points, the list's energies can be several meV off.", "In a separate calculation of its elastic constants at 0 K, a strain lowered the structure's energy, so it came out mechanically unstable. These values are for it undistorted.", "Spins are parallel out to 3.74 Å, and opposed in all of the Mn–Mn pairs at 5.58 Å and in none at 5.65 Å. The spins form (100) layers 2.9 to 4.3 Å apart, two up and two down.", "This is the lowest state found from 12 collinear starts. The list's distances and energies, per Mn, are from rougher runs with fewer k-points, on the structure relaxed from parallel spins. With the full k-points, and relaxed only where that promised a gain, this state lies 7.2 meV per Mn below parallel spins. Relaxing this order promised next to no gain, so its structure is the one to which the parallel start relaxed. The list leaves out further states, from −6.3 up.", "Without a U, the gap in r²SCAN of a compound with moments on an open d shell can be several times too narrow."]}}